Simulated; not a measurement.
{"formula": "Li4Y3UTe8", "space_group": "R-3m", "property": "magnetic ground state among collinear orders", "method": {"name": "r²SCAN+rVV10", "program": "dft", "known_error": "On compounds of Ce, Yb and the actinides in our tests, it told rightly whether a magnet has a net moment or is an antiferromagnet in 29 of 41, and gave moments to 30 of 43 that have no magnetic order. Its competing phases and elements may have used any of our builds. Put on one zero, their energies agreed within 0.13 meV per atom in nine of ten, but about one magnetic run in fifty ended in another state."}, "notes": ["The moments are spins alone, and a site's is that within a sphere whose radius is about 0.4 of its atom's shortest bond.", "The values with spin–orbit coupling rest on a further run, with no atom moved and the spins started along c. All the others leave it out. A small change in an actinide's spin doesn't show that the coupling matters little.", "A partly filled 5f shell has several states in r²SCAN, and a calculation can end in one that is up to 0.1 eV per atom above the lowest, with another gap and another ranking of the magnetic orders.", "The moments on uranium are the spins alone, without the orbital moment, which opposes the spin and is usually as large or larger. The real moments on uranium, and their order, may be quite different, or they may vanish.", "The ground state's band edges weren't searched for again with spin–orbit coupling, so its gap with that may be too wide. The ground state's two gaps alone don't show whether spin–orbit coupling has inverted the bands.", "With spin–orbit coupling a gap in r²SCAN+rVV10 is usually too narrow, unless the bands are inverted, so it needn't be nearer the real one than the gap without."], "caution": "Some of these results are doubtful; see the notes after them.", "structure": {"cell": {"a": 8.699, "c": 21.082}, "sites": [["Li", "3a", 0, 0, 0], ["Li", "9e", 0.5, 0, 0], ["Y", "9d", 0.5, 0, 0.5], ["U", "3b", 0, 0, 0.5], ["Te", "6c", 0, 0, 0.2515], ["Te", "18h", 0.1637, 0.8363, 0.0806]], "relaxed_in": "r²SCAN+rVV10", "starting_structure": "a calculated one from the Alexandria database"}, "values": {"magnetic_order": "antiferromagnetic", "kind_of_order_is_decided_in_this_method": false, "net_moment_μB_per_formula_unit": 0.0, "site_moments_μB": {"U": [2.77, -2.77]}, "with_spin_orbit": {"sizes_of_spin_moments_μB": {"U": 2.57}}, "without_it_on_the_same_k_points": {"sizes_of_spin_moments_μB": {"U": 2.77}}, "list_of_orders": [{"order": "the ground state's order (spins opposed in 1/3 of the U–U pairs at 8.64 Å)", "energy_meV_per_magnetic_atom": -12.7}, {"order": "spins opposed in 2/3 of the U–U pairs at 8.64 Å", "energy_meV_per_magnetic_atom": -0.6}, {"order": "spins opposed in all of the U–U pairs at 8.64 Å", "energy_meV_per_magnetic_atom": -0.3}, {"order": "parallel spins", "energy_meV_per_magnetic_atom": 0}]}, "ground_state": {"method": "r²SCAN+rVV10", "program": "dft", "energy_above_hull_meV_per_atom": 9}, "notes_on_the_results": {"notes": ["Its opposed spins lie so far apart that its lead over parallel ones probably comes from another filling of the orbitals, and not from their coupling, so the kind of order isn't decided.", "By their coarse meshes of k-points, the list's energies can be several meV off.", "Spins are opposed in 1/3 of the U–U pairs at 8.64 Å and in 2/3 at 8.70 Å. The spins form alternating (101) layers, 7.1 Å apart. With its spins parallel, the net moment is 3.00 μB per formula unit, which counts the spin outside the spheres too.", "This is the lowest state found from five collinear starts. The list's distances and energies, per U, are from rougher runs with fewer k-points, on the structure relaxed from parallel spins. With the full k-points, and relaxed only where that promised a gain, this state lies 12.9 meV per U below parallel spins. Relaxing this order promised next to no gain, so its structure is the one to which the parallel start relaxed. The list leaves out the state without moments, which lies at +1964.", "In r²SCAN+rVV10, a gap as narrow as this crystal's is often half the real one, or less."]}}